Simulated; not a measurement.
{"formula": "Na2HPO4·H2O", "space_group": "P-1", "property": "dielectric response", "method": {"name": "r²SCAN perturbation theory, at 0 K", "program": "dft"}, "notes": ["Harmonic stretches of bonds to H lie several per cent above the real ones.", "Any group that turns in the real crystal, and would add to the static permittivity, is held here in one orientation.", "The indices and the reflectance, at normal incidence, hold well below the gap and above the vibrations, and the polarisability is by Clausius and Mossotti's relation. A single permittivity is a mean over directions, and the single index and the reflectance follow from the mean electronic permittivity. The principal indices are listed lowest first, and the birefringence is their spread.", "Tensors have x along a and y in the plane of a and b, and a Born tensor is that of the atom at its site's listed position, with a row for each direction of the field. An element's sites are numbered in the structure's order.", "The listed frequencies are harmonic, at Γ and transverse, with each degenerate set given once. Stability away from Γ wasn't calculated.", "The remaining notes are on the crystal's structure and ground state.", "The gap in r²SCAN is typically 20 to 30% too narrow, by our tests."], "structure": {"cell": {"a": 5.547, "b": 5.689, "c": 7.894, "alpha": 103.38, "beta": 107.89, "gamma": 102.33}, "sites": [["Na", "2i", 0.0166, 0.1647, 0.2147], ["Na", "2i", 0.2329, 0.7771, 0.4301], ["H", "2i", 0.2505, 0.3623, 0.9437], ["H", "2i", 0.3007, 0.7829, 0.1156], ["H", "2i", 0.4454, 0.0719, 0.1589], ["P", "2i", 0.3695, 0.4151, 0.7057], ["O", "2i", 0.2048, 0.2682, 0.8084], ["O", "2i", 0.2715, 0.9414, 0.0992], ["O", "2i", 0.2707, 0.6413, 0.6883], ["O", "2i", 0.3038, 0.2142, 0.5203], ["O", "2i", 0.3323, 0.5058, 0.1715]], "relaxed_in": "r²SCAN", "starting_structure": "a calculated one from the Materials Project"}, "values": {"static_permittivity": 5.67, "electronic_permittivity": 2.27, "ionic_permittivity": 3.4, "refractive_index": 1.51, "principal_refractive_indices": [1.48, 1.511, 1.524], "birefringence": 0.045, "reflectance_below_the_gap": 0.041, "electronic_polarisability_Å3_per_formula_unit": 7.77, "static_permittivity_tensor": [[5.21, 0.51, -0.01], [0.51, 5.57, 0.44], [-0.01, 0.44, 6.22]], "electronic_permittivity_tensor": [[2.2, -0.02, 0], [-0.02, 2.29, 0.02], [0, 0.02, 2.32]], "born_charges_e": [{"site": "Na1", "mean": 1.1, "tensor": [[1.15, 0.06, 0], [0, 1.08, 0.05], [0.05, -0.01, 1.08]]}, {"site": "Na2", "mean": 1.09, "tensor": [[1.16, -0.03, 0.01], [0, 1.06, -0.04], [-0.02, 0.03, 1.05]]}, {"site": "H1", "mean": 0.73, "tensor": [[0.36, -0.03, -0.13], [-0.02, 0.32, 0.05], [-0.18, 0.15, 1.51]]}, {"site": "H2", "mean": 0.58, "tensor": [[0.38, -0.28, 0.01], [-0.19, 1.01, -0.13], [-0.01, -0.16, 0.36]]}, {"site": "H3", "mean": 0.56, "tensor": [[0.36, 0.18, 0.05], [0.28, 0.81, 0.32], [0.08, 0.24, 0.5]]}, {"site": "P", "mean": 2.98, "tensor": [[2.83, -0.08, -0.01], [-0.33, 2.96, -0.11], [0.04, -0.09, 3.15]]}, {"site": "O1", "mean": -1.4, "tensor": [[-1.24, -0.34, 0.32], [-0.32, -1.23, 0.27], [0.41, 0.27, -1.73]]}, {"site": "O2", "mean": -1.08, "tensor": [[-0.86, 0.03, 0.04], [-0.07, -1.43, -0.12], [-0.01, -0.03, -0.96]]}, {"site": "O3", "mean": -1.5, "tensor": [[-1.36, 0.3, -0.11], [0.42, -1.94, -0.04], [-0.14, 0.05, -1.21]]}, {"site": "O4", "mean": -1.46, "tensor": [[-1.14, 0.12, 0.15], [0.15, -1.33, -0.3], [0.15, -0.43, -1.9]]}, {"site": "O5", "mean": -1.6, "tensor": [[-1.63, 0.07, -0.34], [0.09, -1.31, 0.05], [-0.39, -0.01, -1.84]]}], "infrared_active_frequencies_cm-1": [122, 141, 151, 168, 173, 188, 192, 215, 226, 239, 256, 307, 406, 421, 526, 539, 547, 644, 687, 778, 834, 924, 985, 1061, 1134, 1259, 1666, 3052, 3416, 3480], "permittivity_that_each_adds": [0.26, 0.08, 0.27, 0.32, 0.42, 0.12, 0.3, 0.27, 0.1, 0.4, 0.06, 0.02, 0.02, 0.03, 0.1, 0.04, 0.03, 0.1, 0.07, 0.02, 0.04, 0.04, 0.04, 0.09, 0.08, 0.02, 0.01, 0.04, 0.01, 0.01], "other_optical_frequencies_cm-1": [84, 109, 115, 140, 146, 155, 162, 178, 191, 205, 213, 228, 246, 253, 316, 399, 409, 527, 542, 553, 671, 744, 793, 856, 912, 955, 1089, 1132, 1293, 1666, 2995, 3418, 3477], "highest_polar_longitudinal_frequency_cm-1": 3518}, "ground_state": {"method": "r²SCAN", "program": "dft", "energy_above_hull_meV_per_atom": 0, "magnetic_order": "none"}, "notes_on_the_results": {"notes": ["Of the 3.40 that the ions add to the mean permittivity, 0.42 comes from the vibration at 173 cm⁻¹ (kinetic energy 63% Na and 32% O), 0.40 from that at 239 cm⁻¹ (53% O and 37% Na) and 0.32 from that at 168 cm⁻¹ (57% Na and 36% O). The lowest vibration that adds 0.1 or more is at 122 cm⁻¹ (54% O and 43% Na), and adds 0.26. The polar vibrations' mean frequency, weighted by what each adds and taken over inverse squares, is 197 cm⁻¹.", "The lowest optical vibration's kinetic energy is 56% O, 23% Na and 19% P, and the highest one's 93% H.", "The structure's symmetry forbids piezoelectricity."], "on_the_method": {"known_error": "In our tests against measurements, in r²SCAN, electronic permittivities of main-group and closed-shell compounds were typically 4% too high (65 crystals), and static ones under 20 were 4% off (85, mostly measured at room temperature), but no tested crystal was molecular or hydrogen-bonded."}}, "run_times": {"this_property": ["r²SCAN DFPT Γ-point phonons, permittivity and Born charges with their ground state (22 atoms, 48 k-points, further k-points of its own for the field's response): 33 s on 16 vCPUs (AMD EPYC)."]}}